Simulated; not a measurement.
{"formula": "Na4SmDy3S8", "space_group": "R-3m", "property": "relaxed structure and formation energy", "method": {"name": "r²SCAN", "program": "our DFT code", "known_error": "On compounds of trivalent lanthanides with 4f in the core in our tests, it missed measured volumes by 1.5% and five formation enthalpies by 0.1 eV per atom on average. Its competing phases and elements may have used any of our builds. Put on one zero, their energies agreed within 0.13 meV per atom in nine of ten, but about one magnetic run in fifty ended in another state."}, "notes": ["A learned potential took the relaxation's first steps, and DFT finished it. No distortion of lower symmetry was looked for, except any that an order of spins or orbitals brings, so the crystal may be unstable against one.", "The hull is built from a list of measured and predicted phases of these elements, in the same method. Most of those were relaxed by a learned potential and then loosely by DFT, which in a few left the potential's cell as it was.", "A label such as Na1 counts that element's sites, in the structure's order.", "The formation energy is relative to bcc Na, rhombohedral Sm, hcp Dy (taken without spin, though weak 5d moments would lower that metal by about 20 meV per atom in r²SCAN with 4f frozen) and orthorhombic S₈.", "Our list of phases has no other structure of this formula, so none was compared.", "Sm and Dy are calculated as trivalent, with their 4f electrons held in the core, so those moments and levels are left out. Their PAW files are pslibrary's, regenerated with an added f projector that was set by agreement with VASP.", "Holding 4f in the core leaves false steps in formation energy from one lanthanide to the next. The energy above the hull mostly cancels these steps. A frozen 4f shell overstates the lanthanides' contraction. In our r²SCAN tests against measured cells, insulators' volumes were typically 2% too large with Pr or Nd and 1 to 2% too small with Dy to Tm, against 0.5% too large with Y, La or Lu. Sm's empty 4f level may really lie below the conduction band, and narrow the gap.", "The gap in r²SCAN is usually too narrow, unless a real 4f level lies inside it."], "caution": "Some of these results are doubtful; see the notes after them.", "values": {"formation_energy_eV_per_atom": -2.137, "energy_above_hull_meV_per_atom": 2, "band_gap_eV": 2.62, "density_g_per_cm3": 4.48, "volume_Å3_per_atom": 22.86, "magnetic_order_without_4f_moments": "none", "dimensions_of_bonding": 3, "is_polar": false, "nearest_neighbours_Å": {"Dy–S": 2.75, "Sm–S": 2.79, "Na–S": 2.89}, "neighbours": {"Na1": "6 S at 2.89 Å [NaS₆ octahedron, angles 86 to 94°]", "Na2": "6 S at 2.93 Å [NaS₆ octahedron, angles 86 to 94°]", "Sm": "6 S at 2.79 Å [SmS₆ octahedron, angles 87 to 93°]", "Dy": "6 S at 2.75 Å [DyS₆ octahedron, angles 87 to 93°]", "S1": "3 Dy at 2.75 Å and 3 Na at 2.93 Å", "S2": "2 Dy at 2.75 Å, 1 Sm at 2.79 Å and 3 Na (1 at 2.89 and 2 at 2.93 Å)"}, "shortest_distances_of_other_pairs_Å": {"Na–Na": 3.99, "Sm–Dy": 3.99, "Dy–Dy": 3.99}, "lowest_mixture_of_other_formulas": [{"formula": "NaDyS2", "space_group": "R-3m", "share_of_atoms": 0.75, "formation_energy_eV_per_atom": -2.148, "structure_is_from": "the Materials Project"}, {"formula": "NaSmS2", "space_group": "R-3m", "share_of_atoms": 0.25, "formation_energy_eV_per_atom": -2.111, "structure_is_from": "the Materials Project"}], "energy_above_that_mixture_meV_per_atom": 2}, "structure": {"cell": {"a": 7.987, "c": 19.86}, "sites": [["Na", "3a", 0, 0, 0], ["Na", "9e", 0.5, 0, 0], ["Sm", "3b", 0, 0, 0.5], ["Dy", "9d", 0.5, 0, 0.5], ["S", "6c", 0, 0, 0.2425], ["S", "18h", 0.1642, 0.8358, 0.09]], "relaxed_in": "r²SCAN", "before_relaxation": {"source": "a calculated one from the Alexandria database", "space_group": "R-3m", "cell": {"a": 8.017, "c": 20.051}, "sites": [["Na", "3a", 0, 0, 0], ["Na", "9e", 0.5, 0, 0], ["Sm", "3b", 0, 0, 0.5], ["Dy", "9d", 0.5, 0, 0.5], ["S", "6c", 0, 0, 0.242], ["S", "18h", 0.1642, 0.8358, 0.0906]]}}, "notes_on_the_results": {"notes": ["Through its 6 S, Na1 shares edges with 6 Na and 6 Dy, and corners with 6 Sm. Through its 6 S, Na2 shares edges with 6 Na, 2 Sm and 4 Dy, and corners with 6 Dy. Through its 6 S, Sm shares edges with 6 Na and 6 Dy, and corners with 6 Na. Through its 6 S, Dy shares edges with 6 Na, 2 Sm and 4 Dy, and corners with 6 Na.", "No moments survive from a start with parallel spins.", "Whether the band gap is direct is left open, since the calculated cell is nearly 4 copies of a smaller one, whose bands it folds together."]}, "run_times": {"relaxation_and_ground_state": ["The learned potential PET-OMat, first guess at the structure, which DFT may not use (16 atoms): 8 s on 4 vCPUs (AMD EPYC).", "Our DFT code, r²SCAN single point, 2 runs (16 atoms): 22 s (3×3×3 k-mesh, spin-polarised) and 28 s (5×5×5 k-mesh) on 4 vCPUs (Intel Xeon).", "Our DFT code, r²SCAN relaxation (16 atoms, 3×3×3 k-mesh, 5 steps): 16 s on 4 vCPUs (Intel Xeon).", "Our DFT code, r²SCAN single point with band energies (16 atoms, 3×3×3 k-mesh, bands at 39 k-points): 7 s on 16 vCPUs (Intel Xeon).", "Our DFT code, r²SCAN single point with band energies (16 atoms, 3×3×3 k-mesh, bands at 11 k-points): 13 s on 4 vCPUs (Intel Xeon).", "Together these used 7.7 vCPU-minutes."]}}